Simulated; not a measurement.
{"material": "Mo₃Si on AlSb(001)", "family": "semiconductors under one contact", "design": {"semiconductor": "AlSb", "face": "(001)", "contact": "Mo3Si"}, "name": "Mo₃Si on AlSb(001)", "semiconductor": "AlSb", "semiconductor_face": "(001)", "contact": "Mo3Si", "contact_structure": "A15", "contact_space_group": "Pm-3n", "spin": "none, so any magnetic order is left out", "terminating_element": null, "segregated_element": null, "method": "Periodic cells of alternating semiconductor and contact, each with two interfaces and its own orientation of the contact, which takes the strain. The learned potential PET-MAD chose each cell's endings and arrangement. Our DFT code then relaxed all but the semiconductor's middle in r²SCAN (PAW, 480 eV). A barrier joins r²SCAN's Fermi level to the bulk's HSE06 band edges through the electrostatic potential in that middle, with spin–orbit coupling in the valence edge. It and the interface energy are means of the cell's two interfaces. The interface energy is against the bulk semiconductor and the strained contact, whose strain energy is the learned potential's, at the chemical potentials given, which are in the middle of any range that is left free, and against the pure element for any added atoms. That with no reservoir has each cell at the potentials that favour it least, of those that the two crystals allow. A relaxation has settled once its forces are under 0.12 eV/Å and the next step promises under 0.03 eV, or once they are under 0.35 eV/Å and two steps have gained under 0.03 eV.", "check_against_measurements": {"summary": "The calculated electron barriers were compared with 84 published values, for cleanly laid metals and a few silicides on 16 semiconductors, and their difference between two semiconductors under one contact was 0.42 eV off (root mean square), or 0.38 eV without two partly finished cases. Diamond, SiC, GaN and ZnO were then set aside, as their barriers had been 0.6 to 1.2 eV off in separate checks of changing the contact, and on the other eleven it was 0.30 eV off, against 0.58 eV for predicting none, with barriers that were 0.16 eV too low on average, and nearly 0.4 eV on ZnS, ZnTe and CdTe. The difference between two contacts on one III–V crystal was worse than predicting none, and so was that between two nitrides or other such compounds on Si or Ge. On Ge, counting a later comparison, six of the seven contacts that were calculated under 0.35 eV measure 0.49 to 0.60. The ordered alloys, InAs, GaSb, AlSb, AlP, BP, BAs, BeTe, CdSe, the polar faces of CdS, compound contacts on any of these but Si and Ge, hole barriers, interface energies and the effect of changing the face are unchecked.", "properties": {"electron barrier": {"bar": "missed, with an error in a change of 0.42 eV, against a bar of 0.40 and 1.50 for predicting no change, once two partly finished cases are counted", "least_change_taken_as_resolved": "0.45 eV"}}, "failed": {"a barrier's change between two contacts on one III–V crystal": "an error in a change of 0.22 eV, against a bar of 0.40 and 0.17 for predicting no change", "a barrier's change between two nitrides or other such compounds on Si or Ge": "an error in a change of 0.36 eV, against a bar of 0.40 and 0.26 for predicting no change"}}, "notes": ["with one cell, the barrier is that of the arrangement found, and another search could give a different one", "every interface is clean and at 0 K; the search lets the outer 3 to 4 Å of each crystal mix, which for a reactive metal can take up most or all of the contact, as that may be only 11 Å thick", "the search is short and can miss the lowest arrangement, and the barriers have no image lowering or band bending", "the k-mesh is shifted to leave out the zone's centre, so states at a band's very edge aren't sampled; a negative barrier means that the Fermi level lies in the band, and its size is rough", "VASP supplied the band edges' small steps from the k-mesh to the true extrema, and the spin–orbit shift"], "electron_barrier_eV": 0.92, "hole_barrier_eV": 0.65, "hse06_band_gap_eV": 1.57, "interface_energy_J_per_m2": 1.83, "interface_energy_with_no_reservoir_J_per_m2": 2.01, "values_are": "means over the cells", "cells_without_a_result": 0, "barrier_standard_error_eV": 0.14, "barrier_standard_error_is": "from the 0.14 eV by which such a contact's cells usually scatter", "chemical_potentials_against_the_elements_eV": {"Al": -0.27, "Sb": -0.27, "Mo": -0.22, "Si": -0.66}, "cells": [{"contact_face": "(100)", "contact_strains_percent": [0.0, 0.0], "area_angstrom2": 95.5, "formula": "Al44Mo66Sb41Si24", "electron_barrier_eV": 0.92, "hole_barrier_eV": 0.65, "interface_energy_J_per_m2": 1.83, "k_mesh": [4, 4, 1], "largest_force_eV_per_angstrom": 0.1, "relaxation_settled": true, "thickest_mixed_layer_angstrom": 0.2, "contact_atoms": 90, "contact_atoms_over_3.6_angstrom_from_the_semiconductors": 54, "structure_from_the_learned_potential": {"lattice_angstrom": [[4.37, 8.74, 0.0], [-8.74, 4.37, 0.0], [1.161, -4.933, 39.317]], "species": ["Mo", "Mo", "Si", "Mo", "Mo", "Si", "Mo", "Mo", "Mo", "Si", "Si", "Mo", "Mo", "Mo", "Mo", "Mo", "Al", "Si", "Si", "Si", "Al", "Mo", "Mo", "Si", "Mo", "Mo", "Mo", "Mo", "Al", "Al", "Al", "Sb", "Sb", "Sb", "Sb", "Sb", "Sb", "Al", "Al", "Al", "Al", "Al", "Sb", "Sb", "Sb", "Sb", "Sb", "Al", "Al", "Al", "Al", "Al", "Sb", "Sb", "Sb", "Sb", "Sb", "Al", "Al", "Al", "Al", "Al", "Sb", "Sb", "Sb", "Sb", "Sb", "Al", "Al", "Al", "Al", "Al", "Sb", "Sb", "Sb", "Sb", "Sb", "Al", "Al", "Al", "Al", "Al", "Sb", "Sb", "Sb", "Sb", "Sb", "Al", "Al", "Al", "Al", "Al", "Sb", "Sb", "Sb", "Sb", "Sb", "Al", "Al", "Al", "Al", "Al", "Sb", "Sb", "Sb", "Sb", "Sb", "Al", "Al", "Al", "Al", "Mo", "Mo", "Mo", "Mo", "Mo", "Mo", "Mo", "Mo", "Si", "Si", "Si", "Si", "Mo", "Mo", "Mo", "Mo", "Si", "Mo", "Mo", "Mo", "Mo", "Mo", "Mo", "Mo", "Mo", "Si", "Si", "Si", "Mo", "Mo", "Mo", "Mo", "Si", "Si", "Si", "Si", "Mo", "Mo", "Mo", "Mo", "Mo", "Mo", "Mo", "Mo", "Mo", "Mo", "Mo", "Mo", "Mo", "Mo", "Mo", "Mo", "Mo", "Mo", "Mo", "Mo", "Si", "Si", "Si", "Si", "Mo", "Mo", "Mo", "Mo"], "cartesian_positions_angstrom": [[4.272, 8.764, -15.377], [-0.094, 5.5, -15.378], [-4.464, 10.401, -15.365], [2.089, 9.858, -15.369], [-0.092, 10.944, -15.357], [-2.274, 3.871, -15.338], [2.094, 4.4, -15.346], [-2.279, 6.575, -15.342], [-2.278, 12.063, -15.33], [-0.081, 8.235, -15.332], [-6.621, 6.036, -15.291], [-4.475, 7.659, -15.304], [-2.274, 9.289, -14.066], [-0.086, 2.764, -14.058], [2.081, 7.145, -14.038], [-4.432, 4.94, -13.85], [-2.804, 2.77, -13.054], [-1.147, 11.431, -13.046], [0.966, 4.975, -13.058], [3.188, 9.289, -13.05], [-0.647, 7.166, -13.019], [-3.928, 11.524, -12.995], [-4.985, 9.32, -12.987], [-3.356, 7.132, -12.966], [-7.302, 4.996, -12.924], [-1.654, 4.939, -12.921], [0.531, 9.316, -12.896], [-6.122, 7.189, -12.839], [-2.356, 9.646, -11.545], [-0.045, 2.891, -11.479], [2.437, 6.986, -11.452], [-5.123, 5.241, -11.102], [-3.025, 12.212, -10.467], [-6.282, 8.767, -10.318], [-1.766, 5.034, -10.178], [1.798, 9.234, -10.138], [-2.199, 8.027, -9.556], [-3.989, 4.465, -8.656], [0.255, 4.394, -8.615], [4.027, 8.781, -8.609], [-4.416, 8.691, -8.366], [-0.024, 8.721, -8.296], [-4.381, 2.297, -7.007], [-4.404, 6.48, -6.917], [-4.426, 10.976, -6.98], [0.034, 2.206, -7.052], [0.068, 6.479, -6.888], [2.185, 6.555, -5.408], [-2.185, 2.185, -5.408], [-2.185, 6.555, -5.408], [-2.185, 10.925, -5.408], [-6.555, 6.555, -5.408], [2.185, 8.74, -3.863], [-2.185, 4.37, -3.863], [-2.185, 8.74, -3.863], [-6.555, 4.37, -3.863], [2.185, 4.37, -3.863], [-4.37, 8.74, -2.318], [0.0, 0.0, -2.318], [0.0, 4.37, -2.318], [0.0, 8.74, -2.318], [-4.37, 4.37, -2.318], [-4.37, 10.925, -0.772], [0.0, 2.185, -0.772], [0.0, 6.555, -0.772], [-4.37, 2.185, -0.772], [-4.37, 6.555, -0.772], [-2.185, 6.555, 0.772], [-2.185, 10.925, 0.772], [-6.555, 6.555, 0.772], [2.185, 6.555, 0.772], [-2.185, 2.185, 0.772], [-2.185, 8.74, 2.318], [-6.555, 4.37, 2.318], [2.185, 4.37, 2.318], [2.185, 8.74, 2.318], [-2.185, 4.37, 2.318], [0.0, 4.37, 3.863], [0.0, 8.74, 3.863], [-4.37, 4.37, 3.863], [-4.37, 8.74, 3.863], [-4.37, 13.11, 3.863], [0.0, 6.555, 5.408], [-4.37, 2.185, 5.408], [-4.37, 6.555, 5.408], [-4.37, 10.925, 5.408], [0.0, 2.185, 5.408], [-6.584, 6.496, 6.934], [2.149, 6.539, 6.97], [-2.186, 2.183, 6.922], [-2.151, 6.569, 6.972], [-2.158, 10.975, 6.935], [2.059, 4.294, 8.469], [-2.053, 8.811, 8.478], [2.124, 8.769, 8.495], [-2.124, 4.336, 8.495], [-6.561, 4.365, 8.559], [-4.37, 8.743, 9.741], [-4.287, 4.602, 10.01], [-4.464, 12.885, 10.024], [-0.052, 4.223, 10.216], [0.058, 8.887, 10.226], [-5.014, 10.637, 11.422], [-3.74, 6.844, 11.42], [0.002, 6.548, 11.718], [0.246, 1.783, 11.753], [-4.638, 2.611, 11.755], [1.211, 9.013, 12.797], [-5.886, 6.31, 12.792], [-2.877, 11.196, 12.795], [-1.242, 4.135, 12.798], [-3.294, 8.134, 14.244], [-5.473, 9.38, 14.245], [-1.109, 1.636, 14.268], [-3.294, 2.764, 14.272], [1.109, 6.019, 14.318], [-1.14, 7.117, 14.32], [-7.68, 4.909, 14.332], [-5.462, 3.862, 14.334], [3.275, 7.69, 14.351], [-3.313, 5.453, 14.351], [1.094, 3.341, 14.371], [-1.127, 9.8, 14.377], [1.075, 8.741, 15.362], [-1.108, 4.399, 15.357], [-3.302, 10.929, 15.362], [-5.47, 6.584, 15.362], [-4.386, 8.757, 16.641], [-2.757, 6.571, 16.684], [-0.556, 10.936, 16.686], [0.522, 2.202, 16.683], [2.724, 6.569, 16.687], [3.803, 8.756, 16.692], [1.632, 4.384, 16.69], [-1.665, 8.755, 16.696], [-3.836, 4.383, 16.695], [-2.202, 2.2, 16.678], [-0.015, 6.572, 16.678], [-6.571, 4.387, 16.695], [-1.106, 4.387, 17.855], [-5.478, 6.576, 17.856], [1.071, 8.754, 17.868], [-3.296, 10.935, 17.858], [1.075, 3.294, 19.11], [-3.295, 5.48, 19.117], [3.257, 7.666, 19.117], [-1.106, 9.85, 19.121], [-1.11, 7.118, 19.114], [-5.479, 9.303, 19.107], [-3.296, 2.744, 19.118], [-7.667, 4.933, 19.112], [1.074, 6.026, 19.114], [-3.297, 8.21, 19.108], [-1.114, 1.656, 19.115], [-5.482, 3.837, 19.114], [-1.111, 4.383, 20.32], [-5.481, 6.569, 20.322], [1.074, 8.756, 20.356], [-3.295, 10.941, 20.323], [1.616, 4.383, 21.543], [-2.747, 6.565, 21.542], [3.802, 8.752, 21.547], [-0.567, 10.935, 21.56], [2.711, 6.57, 21.542], [-1.658, 8.754, 21.553], [0.522, 2.201, 21.536], [-3.842, 4.378, 21.548], [-0.019, 6.579, 21.552], [-4.391, 8.759, 21.531], [-2.209, 2.195, 21.562], [-6.572, 4.388, 21.538], [-1.11, 4.378, 22.782], [-5.488, 6.571, 22.781], [1.07, 8.75, 22.848], [-3.291, 10.939, 22.787]]}, "structure_relaxed_in_r2scan": {"lattice_angstrom": [[4.37, 8.74, 0.0], [-8.74, 4.37, 0.0], [1.171, -4.914, 39.293]], "species": ["Mo", "Mo", "Si", "Mo", "Mo", "Si", "Mo", "Mo", "Mo", "Si", "Si", "Mo", "Mo", "Mo", "Mo", "Mo", "Al", "Si", "Si", "Si", "Al", "Mo", "Mo", "Si", "Mo", "Mo", "Mo", "Mo", "Al", "Al", "Al", "Sb", "Sb", "Sb", "Sb", "Sb", "Sb", "Al", "Al", "Al", "Al", "Al", "Sb", "Sb", "Sb", "Sb", "Sb", "Al", "Al", "Al", "Al", "Al", "Sb", "Sb", "Sb", "Sb", "Sb", "Al", "Al", "Al", "Al", "Al", "Sb", "Sb", "Sb", "Sb", "Sb", "Al", "Al", "Al", "Al", "Al", "Sb", "Sb", "Sb", "Sb", "Sb", "Al", "Al", "Al", "Al", "Al", "Sb", "Sb", "Sb", "Sb", "Sb", "Al", "Al", "Al", "Al", "Al", "Sb", "Sb", "Sb", "Sb", "Sb", "Al", "Al", "Al", "Al", "Al", "Sb", "Sb", "Sb", "Sb", "Sb", "Al", "Al", "Al", "Al", "Mo", "Mo", "Mo", "Mo", "Mo", "Mo", "Mo", "Mo", "Si", "Si", "Si", "Si", "Mo", "Mo", "Mo", "Mo", "Si", "Mo", "Mo", "Mo", "Mo", "Mo", "Mo", "Mo", "Mo", "Si", "Si", "Si", "Mo", "Mo", "Mo", "Mo", "Si", "Si", "Si", "Si", "Mo", "Mo", "Mo", "Mo", "Mo", "Mo", "Mo", "Mo", "Mo", "Mo", "Mo", "Mo", "Mo", "Mo", "Mo", "Mo", "Mo", "Mo", "Mo", "Mo", "Si", "Si", "Si", "Si", "Mo", "Mo", "Mo", "Mo"], "cartesian_positions_angstrom": [[4.277, 8.758, -15.366], [-0.086, 5.493, -15.378], [-4.464, 10.393, -15.347], [2.09, 9.861, -15.378], [-0.095, 10.947, -15.358], [-2.281, 3.877, -15.308], [2.098, 4.379, -15.345], [-2.273, 6.559, -15.349], [-2.286, 12.055, -15.322], [-0.076, 8.242, -15.305], [-6.622, 6.018, -15.275], [-4.482, 7.653, -15.296], [-2.259, 9.271, -14.057], [-0.124, 2.752, -14.07], [2.07, 7.127, -14.05], [-4.482, 4.942, -13.83], [-2.831, 2.784, -13.024], [-1.097, 11.407, -13.031], [0.956, 4.975, -13.039], [3.144, 9.297, -13.047], [-0.643, 7.156, -13.018], [-3.925, 11.528, -12.982], [-5.013, 9.331, -12.953], [-3.297, 7.106, -12.99], [-7.366, 5.036, -12.884], [-1.607, 4.903, -12.888], [0.557, 9.298, -12.84], [-6.124, 7.207, -12.824], [-2.328, 9.642, -11.549], [-0.018, 2.891, -11.49], [2.398, 7.011, -11.479], [-5.124, 5.22, -11.138], [-2.985, 12.203, -10.434], [-6.256, 8.812, -10.284], [-1.757, 4.967, -10.18], [1.773, 9.251, -10.132], [-2.199, 8.021, -9.554], [-3.989, 4.485, -8.652], [0.273, 4.377, -8.624], [4.025, 8.808, -8.654], [-4.386, 8.723, -8.342], [-0.038, 8.72, -8.279], [-4.38, 2.311, -7.002], [-4.406, 6.494, -6.909], [-4.426, 11.015, -6.968], [0.028, 2.2, -7.039], [0.065, 6.469, -6.891], [2.185, 6.555, -5.408], [-2.185, 2.185, -5.408], [-2.185, 6.555, -5.408], [-2.185, 10.925, -5.408], [-6.555, 6.555, -5.408], [2.185, 8.74, -3.863], [-2.185, 4.37, -3.863], [-2.185, 8.74, -3.863], [-6.555, 4.37, -3.863], [2.185, 4.37, -3.863], [-4.37, 8.74, -2.318], [0.0, 0.0, -2.318], [0.0, 4.37, -2.318], [0.0, 8.74, -2.318], [-4.37, 4.37, -2.318], [-4.37, 10.925, -0.772], [0.0, 2.185, -0.772], [0.0, 6.555, -0.772], [-4.37, 2.185, -0.772], [-4.37, 6.555, -0.772], [-2.185, 6.555, 0.772], [-2.185, 10.925, 0.772], [-6.555, 6.555, 0.772], [2.185, 6.555, 0.772], [-2.185, 2.185, 0.772], [-2.185, 8.74, 2.318], [-6.555, 4.37, 2.318], [2.185, 4.37, 2.318], [2.185, 8.74, 2.318], [-2.185, 4.37, 2.318], [0.0, 4.37, 3.863], [0.0, 8.74, 3.863], [-4.37, 4.37, 3.863], [-4.37, 8.74, 3.863], [-4.37, 13.11, 3.863], [0.0, 6.555, 5.408], [-4.37, 2.185, 5.408], [-4.37, 6.555, 5.408], [-4.37, 10.925, 5.408], [0.0, 2.185, 5.408], [-6.586, 6.523, 6.944], [2.15, 6.532, 6.975], [-2.186, 2.185, 6.932], [-2.151, 6.581, 6.976], [-2.155, 10.961, 6.945], [2.048, 4.305, 8.502], [-2.049, 8.809, 8.504], [2.108, 8.76, 8.49], [-2.12, 4.351, 8.49], [-6.562, 4.373, 8.539], [-4.372, 8.747, 9.774], [-4.288, 4.615, 9.999], [-4.467, 12.872, 10.001], [-0.075, 4.254, 10.265], [0.068, 8.855, 10.274], [-4.998, 10.671, 11.46], [-3.775, 6.818, 11.463], [-0.022, 6.55, 11.738], [0.227, 1.769, 11.724], [-4.639, 2.62, 11.731], [1.306, 9.04, 12.753], [-5.961, 6.338, 12.769], [-2.819, 11.163, 12.774], [-1.367, 4.088, 12.734], [-3.276, 8.125, 14.25], [-5.492, 9.392, 14.252], [-1.107, 1.637, 14.24], [-3.301, 2.769, 14.244], [1.124, 6.01, 14.316], [-1.155, 7.139, 14.316], [-7.685, 4.908, 14.317], [-5.462, 3.868, 14.315], [3.279, 7.698, 14.364], [-3.311, 5.45, 14.355], [1.09, 3.333, 14.392], [-1.117, 9.813, 14.396], [1.07, 8.73, 15.337], [-1.106, 4.41, 15.309], [-3.318, 10.919, 15.327], [-5.451, 6.587, 15.329], [-4.383, 8.757, 16.64], [-2.736, 6.579, 16.695], [-0.551, 10.954, 16.695], [0.523, 2.188, 16.691], [2.711, 6.563, 16.7], [3.805, 8.758, 16.702], [1.628, 4.387, 16.711], [-1.657, 8.76, 16.715], [-3.835, 4.39, 16.701], [-2.199, 2.204, 16.651], [-0.015, 6.571, 16.678], [-6.568, 4.384, 16.682], [-1.101, 4.38, 17.81], [-5.48, 6.573, 17.815], [1.076, 8.766, 17.825], [-3.292, 10.944, 17.819], [1.075, 3.293, 19.098], [-3.288, 5.476, 19.107], [3.256, 7.672, 19.104], [-1.1, 9.849, 19.113], [-1.105, 7.119, 19.114], [-5.473, 9.305, 19.11], [-3.285, 2.744, 19.103], [-7.661, 4.934, 19.102], [1.077, 6.032, 19.115], [-3.299, 8.208, 19.106], [-1.119, 1.66, 19.107], [-5.483, 3.841, 19.102], [-1.1, 4.39, 20.305], [-5.48, 6.582, 20.304], [1.084, 8.754, 20.347], [-3.293, 10.946, 20.304], [1.622, 4.384, 21.519], [-2.745, 6.564, 21.538], [3.812, 8.753, 21.527], [-0.564, 10.932, 21.545], [2.722, 6.572, 21.525], [-1.651, 8.759, 21.534], [0.528, 2.206, 21.522], [-3.837, 4.379, 21.534], [-0.015, 6.579, 21.552], [-4.383, 8.754, 21.525], [-2.208, 2.194, 21.554], [-6.565, 4.385, 21.523], [-1.121, 4.389, 22.78], [-5.477, 6.566, 22.772], [1.072, 8.745, 22.844], [-3.28, 10.938, 22.775]]}}], "notes_on_the_results": {"notes": ["the search could add or remove atoms at the chemical potentials given, as if from a reservoir, and the interface energy includes what that gained; had the two crystals been their only source, with pure elements left over, the same cells would give 2.01 J/m², or less if those elements reacted in turn"]}, "run_times": ["structure search with the learned potential PET-MAD (175 atoms): 1,271 s on 16 vCPUs (AMD EPYC).", "r²SCAN relaxation in our DFT code (175 atoms): 263 s on 16 vCPUs (AMD EPYC).", "r²SCAN single point in our DFT code (175 atoms): 633 s on 60 vCPUs (Intel Xeon)."]}